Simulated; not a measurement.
{"material": "Y3Os8B6", "space_group": "Fmmm (69)", "method": "Plane-wave PAW DFT in our DFT code, on a perfect, fully ordered crystal, which may really be disordered, or stable only at another pressure or temperature. The main method, r²SCAN, relaxed it at 0 K within its space group, and searched its primitive cell for a lower electronic or magnetic state. Its Fermi surface is in r²SCAN, PBEsol, LAK (the meta-GGA of Lebeda, Aschebrock and Kümmel), HSE06 and r²SCAN with spin–orbit coupling, all from that structure and any moments, with no further search. Spin–orbit coupling is left out unless it's named. The interpolated bands were cut into sheets at a row of energies, for a thermal mean at 295 K, and Chambers's formula was summed over the electrons' semiclassical orbits on them, without magnetic breakdown. Except in any section on phonons, the scattering isn't calculated. Every state is assumed to have either the same mean free path λ or the same relaxation time, whose size then cancels from the weak-field Hall coefficient. In r²SCAN, PBEsol, LAK, HSE06 and r²SCAN with spin–orbit coupling the sheets are the program's coarser ones, since the run with the usual ones failed. The Hall tensors for assumed scattering in r²SCAN, PBEsol, LAK, HSE06 and r²SCAN with spin–orbit coupling, at 295 K, and any bands' parts of them, come instead from further runs, in which our own code summed the weak-field limit of Chambers's formula over the sheets' triangles, with no orbits. Those sheets were cut at the usual accuracy, though in r²SCAN, PBEsol, HSE06 and r²SCAN with spin–orbit coupling without the program's optional refinement.", "definitions": "The Hall tensor R is that of E = (R B) × J, and is negative for electrons. Its mean is a third of its trace. The Hall density is 1/|eR|, from that mean, and counts the carriers only for a single round pocket. ρλ is the resistivity times an equal path, and its mean is that of the mean conductivity. The Hall mobility is the size of the mean R over the mean resistivity, so in an anisotropic metal it mixes directions. It's left out where the anisotropy is extreme, or puts it above the mobility for every choice of axes. The ballistic conductance is per area of the named plane. x lies along a, y in the plane of a and b, and z at right angles to both.", "tests": "Our tests, as shares of a Hall tensor's largest component (or of 0.5e-10 m³/C, if that is more), for assumed scattering: in the main method, finer meshes and sheets moved about 4,000 metals' tensors at 0 K by a median 0.3%, about one in 100 by over 10%, and the worst by 56%. Our own sum over the triangles stands in for the orbits where the usual sheets failed, where ρλ differs over tenfold between directions, or where the tensors at 0 and 295 K lie very far apart. In PBEsol, VASP with BoltzTraP2 repeated 131 cells of up to 8 atoms within a median 2.5% for equal paths and 5% for equal times, though a tenth were over about 20% off, and the worst 73%. The finer settings moved the mean transverse magnetoresistance at 100 T nm by a median 0.3% of itself and up to 20%, where it's over 0.001%. HSE06's k-mesh is twice as coarse as the others', and neither it nor the phonons' meshes were tested.", "lab_check": "Our Hall coefficients missed their lab check, which was fixed beforehand for equal paths. In 15 nonmagnetic compounds at room temperature, two of them silicides and none an aluminide, the main method's differed from the measured ones by a median 59%, with one sign wrong, and 5 of 14 elements' signs were wrong too. For equal times the compounds' differed by 57%, with no sign wrong. With the phonons' own scattering they differed by 39%, with no sign wrong, in the 14 that gave a value. Most of the measurements are of films or were read off figures, and three doubtful ones were left out. Other studies of three of our worst misses, which we looked for only afterwards, differ from those used by up to tenfold and lie nearer to ours, so these figures may overstate our errors up to twofold.", "doubts": ["Some of these results are doubtful; see the notes after them."], "with_the_phonons'_scattering": "Its phonons weren't calculated, so its stability is unchecked too.", "Hall_coefficient_at_295_K_for_assumed_scattering_1e-10_m3_C": {"r²SCAN": {"equal_mean_free_paths": {"field along a": 3.69, "field along b": 5.99, "field along c": -2.32, "mean": 2.46}, "equal_relaxation_times": {"field along a": 4.08, "field along b": 7.62, "field along c": -2.88, "mean": 2.94}}, "PBEsol": {"equal_mean_free_paths": {"field along a": 3.61, "field along b": 5.2, "field along c": -1.45, "mean": 2.45}, "equal_relaxation_times": {"field along a": 4.24, "field along b": 6.73, "field along c": -2.04, "mean": 2.98}}, "LAK": {"equal_mean_free_paths": {"field along a": 3.31, "field along b": 6.6, "field along c": -2.55, "mean": 2.45}, "equal_relaxation_times": {"field along a": 3.92, "field along b": 8.01, "field along c": -3.33, "mean": 2.87}}, "HSE06": {"equal_mean_free_paths": {"field along a": 1.95, "field along b": 9.11, "field along c": -3.27, "mean": 2.6}, "equal_relaxation_times": {"field along a": 2.52, "field along b": 9.8, "field along c": -4.51, "mean": 2.6}}, "r²SCAN with spin–orbit coupling": {"equal_mean_free_paths": {"field along a": 4.36, "field along b": 4.98, "field along c": -3.61, "mean": 1.91}, "equal_relaxation_times": {"field along a": 5.66, "field along b": 7.64, "field along c": -3.44, "mean": 3.29}}}, "its_mean_for_equal_paths": {"sign": "All 5 methods with a value have it positive, though they share that assumption.", "range_across_methods_1e-10_m3_C": 0.69, "as_percent_of_their_mean_size": 29.0}, "from_that_mean": {"r²SCAN": {"sign": "as of holes", "Hall_density_1e22_per_cm3": 2.54, "Hall_density_per_atom": 0.345, "Hall_mobility_for_each_nm_of_path_cm2_V_s": 1.56}, "PBEsol": {"sign": "as of holes", "Hall_density_1e22_per_cm3": 2.55, "Hall_density_per_atom": 0.345, "Hall_mobility_for_each_nm_of_path_cm2_V_s": 1.57}, "LAK": {"sign": "as of holes", "Hall_density_1e22_per_cm3": 2.55, "Hall_density_per_atom": 0.345, "Hall_mobility_for_each_nm_of_path_cm2_V_s": 1.51}, "HSE06": {"sign": "as of holes", "Hall_density_1e22_per_cm3": 2.4, "Hall_density_per_atom": 0.326, "Hall_mobility_for_each_nm_of_path_cm2_V_s": 1.44}, "r²SCAN with spin–orbit coupling": {"sign": "as of holes", "Hall_density_1e22_per_cm3": 3.27, "Hall_density_per_atom": 0.443, "Hall_mobility_for_each_nm_of_path_cm2_V_s": 0.879}}, "by_band_in_r²SCAN_for_equal_paths": {"about": "The bands near the Fermi level, upwards in energy, but for those with next to no part. Two that a screw axis sticks together on a face of the zone count as one.", "bands": [{"percent_of_the_conductivity": 0.1, "part_of_the_mean_Hall_coefficient_1e-10_m3_C": 0.029}, {"percent_of_the_conductivity": 4.9, "part_of_the_mean_Hall_coefficient_1e-10_m3_C": 1.4}, {"percent_of_the_conductivity": 28.3, "part_of_the_mean_Hall_coefficient_1e-10_m3_C": 3.51}, {"percent_of_the_conductivity": 45.8, "part_of_the_mean_Hall_coefficient_1e-10_m3_C": -0.191}, {"percent_of_the_conductivity": 20.8, "part_of_the_mean_Hall_coefficient_1e-10_m3_C": -2.24}, {"percent_of_the_conductivity": 0.1, "part_of_the_mean_Hall_coefficient_1e-10_m3_C": -0.047}]}, "magnetoresistance": {"about": "The rise of the resistivity in a field, in % and to no finer than 0.001, for equal paths. It depends only on the field times the path. A mean is over fields and currents along x, y and z. These values have no lab check.", "transverse_mean": {"r²SCAN": {"100 T nm": 3.9, "1000 T nm": 80.0}, "PBEsol": {"100 T nm": 4.0, "1000 T nm": 86.0}, "LAK": {"100 T nm": 3.8, "1000 T nm": 79.0}, "HSE06": {"100 T nm": 2.6, "1000 T nm": 61.0}, "r²SCAN with spin–orbit coupling": {"100 T nm": 2.7, "1000 T nm": 73.0}}, "longitudinal_mean": {"r²SCAN": {"100 T nm": 1.8, "1000 T nm": 28.0}, "PBEsol": {"100 T nm": 1.9, "1000 T nm": 29.0}, "LAK": {"100 T nm": 1.8, "1000 T nm": 27.0}, "HSE06": {"100 T nm": 1.2, "1000 T nm": 22.0}, "r²SCAN with spin–orbit coupling": {"100 T nm": 0.86, "1000 T nm": 17.0}}, "in_r²SCAN_at_100_T_nm": {"field along x": {"current along x": 1.6, "current along y": 4.5, "current along z": 3.7}, "field along y": {"current along x": 2.7, "current along y": 2.4, "current along z": 4.2}, "field along z": {"current along x": 3.1, "current along y": 5.3, "current along z": 1.5}}}, "Fermi_surface": {"r²SCAN": {"rho_lambda_1e-16_ohm_m2": {"along a": 15.1, "along b": 17.1, "along c": 15.1, "mean": 15.7}, "mean_speed_1e5_m_s": 2.98, "ballistic_conductance_1e15_S_m2": {"(001)": 0.473, "(100)": 0.491, "(010)": 0.438, "(110)": 0.482, "(101)": 0.491, "(011)": 0.467, "(111)": 0.484}}, "PBEsol": {"rho_lambda_1e-16_ohm_m2": {"along a": 15.0, "along b": 17.0, "along c": 15.1, "mean": 15.6}, "mean_speed_1e5_m_s": 2.85, "ballistic_conductance_1e15_S_m2": {"(001)": 0.477, "(100)": 0.492, "(010)": 0.442, "(110)": 0.484, "(101)": 0.493, "(011)": 0.469, "(111)": 0.486}}, "LAK": {"rho_lambda_1e-16_ohm_m2": {"along a": 15.2, "along b": 18.2, "along c": 15.5, "mean": 16.2}, "mean_speed_1e5_m_s": 3.04, "ballistic_conductance_1e15_S_m2": {"(001)": 0.461, "(100)": 0.484, "(010)": 0.417, "(110)": 0.469, "(101)": 0.482, "(011)": 0.445, "(111)": 0.471}}, "HSE06": {"rho_lambda_1e-16_ohm_m2": {"along a": 16.0, "along b": 21.8, "along c": 17.4, "mean": 18.1}, "mean_speed_1e5_m_s": 3.81, "ballistic_conductance_1e15_S_m2": {"(001)": 0.415, "(100)": 0.45, "(010)": 0.358, "(110)": 0.428, "(101)": 0.447, "(011)": 0.385, "(111)": 0.431}}, "r²SCAN with spin–orbit coupling": {"rho_lambda_1e-16_ohm_m2": {"along a": 18.9, "along b": 26.8, "along c": 20.8, "mean": 21.7}, "mean_speed_1e5_m_s": 2.37, "ballistic_conductance_1e15_S_m2": {"(001)": 0.341, "(100)": 0.37, "(010)": 0.285, "(110)": 0.361, "(101)": 0.372, "(011)": 0.319, "(111)": 0.363}}}, "at_0_K": {"Hall_coefficient_1e-10_m3_C": {"r²SCAN": {"equal_mean_free_paths": {"field along a": 3.51, "field along b": 5.77, "field along c": -2.47, "mean": 2.27}, "equal_relaxation_times": {"field along a": 4.46, "field along b": 7.97, "field along c": -3.39, "mean": 3.02}}}, "largest_change_of_a_component_with_finer_meshes_and_sheets_in_r²SCAN": {"equal_mean_free_paths": {"1e-10_m3_C": 0.008, "percent_of_the_largest_component": 0.1}, "equal_relaxation_times": {"1e-10_m3_C": 0.007, "percent_of_the_largest_component": 0.1}}}, "copper_calculated_likewise": {"Hall_coefficient_at_295_K_1e-10_m3_C": {"with_the_phonons'_scattering": {"r²SCAN": -0.399, "PBEsol": -0.389, "RPBE": -0.477}, "equal_mean_free_paths": {"r²SCAN": -0.357, "PBEsol": -0.358, "LAK": -0.35, "HSE06": -0.375}, "equal_relaxation_times": {"r²SCAN": -0.452, "PBEsol": -0.453, "LAK": -0.444, "HSE06": -0.472}}, "transverse_magnetoresistance_at_100_T_nm_percent": {"r²SCAN": 0.027, "PBEsol": 0.027, "LAK": 0.027, "HSE06": 0.028}}, "structure_in_r²SCAN": {"conventional_cell": {"lengths_A": [5.4993, 9.5083, 17.6407], "angles_deg": [90.0, 90.0, 90.0]}, "primitive_vectors_A": [[0.0, 4.7541, 8.8204], [2.7497, 0.0, 8.8204], [2.7497, 4.7541, 0.0]], "fractional_sites": [["Y", 0.0, 0.0, 0.0], ["Y", 0.179, 0.179, 0.821], ["Y", 0.821, 0.821, 0.179], ["Os", 0.25, 0.25, 0.25], ["Os", 0.75, 0.75, 0.75], ["Os", 0.42, 0.42, 0.58], ["Os", 0.58, 0.58, 0.42], ["Os", 0.0898, 0.0898, 0.4102], ["Os", 0.4102, 0.4102, 0.0898], ["Os", 0.9102, 0.9102, 0.5898], ["Os", 0.5898, 0.5898, 0.9102], ["B", 0.3184, 0.6816, 0.3184], ["B", 0.6816, 0.3184, 0.6816], ["B", 0.4764, 0.1741, 0.8259], ["B", 0.1741, 0.4764, 0.5236], ["B", 0.8259, 0.5236, 0.4764], ["B", 0.5236, 0.8259, 0.1741]]}, "notes_on_the_results": {"doubts": ["In HSE06 the program warned of a possible lower state, with a gap or unpaired spins, though true metals can get that warning too. None was searched for."]}, "run_times": ["r²SCAN relaxation of the crystal, with a search for lower electronic states, in our DFT code (17 atoms): 780 s on 32 vCPUs (Intel Xeon).", "r²SCAN Fermi sheets at 295 K, with their orbits in a magnetic field, in our DFT code, in which at least one calculation stopped for want of memory: 192 s on 16 vCPUs (AMD EPYC).", "r²SCAN Fermi sheets at 295 K, with their orbits in a magnetic field, in our DFT code (17 atoms): 468 s on 16 vCPUs (Intel Xeon).", "r²SCAN Fermi sheets at 0 K, with their orbits in a magnetic field, in our DFT code, 2 runs (17 atoms): 187 to 264 s each on 16 vCPUs (AMD EPYC 9755, Intel Xeon).", "PBEsol Fermi sheets at 295 K, with their orbits in a magnetic field, in our DFT code, in which at least one calculation stopped for want of memory: 240 s on 16 vCPUs (Intel Xeon).", "PBEsol Fermi sheets at 295 K, with their orbits in a magnetic field, in our DFT code (17 atoms): 155 s on 16 vCPUs (Intel Xeon).", "LAK Fermi sheets at 295 K, with their orbits in a magnetic field, in our DFT code, in which at least one calculation stopped for want of memory: 277 s on 16 vCPUs (Intel Xeon).", "LAK Fermi sheets at 295 K, with their orbits in a magnetic field, in our DFT code (17 atoms): 196 s on 16 vCPUs (AMD EPYC 9755).", "HSE06 Fermi sheets at 295 K, with their orbits in a magnetic field, in our DFT code, in which at least one calculation stopped for want of memory: 871 s on 16 vCPUs (Intel Xeon).", "HSE06 Fermi sheets at 295 K, with their orbits in a magnetic field, in our DFT code (17 atoms): 248 s on 16 vCPUs (AMD EPYC 9755).", "r²SCAN with spin–orbit coupling Fermi sheets at 295 K, with their orbits in a magnetic field, in our DFT code, in which at least one calculation stopped for want of memory: 1,146 s on 16 vCPUs (AMD EPYC 9755).", "r²SCAN with spin–orbit coupling Fermi sheets at 295 K, with their orbits in a magnetic field, in our DFT code (17 atoms): 429 s on 16 vCPUs (AMD EPYC 9755).", "r²SCAN Fermi sheets at 295 K, for the sum over their triangles, in our DFT code (17 atoms): 230 s on 16 vCPUs (Intel Xeon).", "PBEsol Fermi sheets at 295 K, for the sum over their triangles, in our DFT code (17 atoms): 101 s on 16 vCPUs (AMD EPYC).", "LAK Fermi sheets at 295 K, for the sum over their triangles, in our DFT code, 2 runs (17 atoms): 169 to 652 s each on 16 vCPUs (AMD EPYC, Intel Xeon).", "HSE06 Fermi sheets at 295 K, for the sum over their triangles, in our DFT code (17 atoms): 495 s on 16 vCPUs (Intel Xeon).", "r²SCAN with spin–orbit coupling Fermi sheets at 295 K, for the sum over their triangles, in our DFT code (17 atoms): 519 s on 16 vCPUs (AMD EPYC)."]}